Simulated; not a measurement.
{"formula": "ScF3", "space_group": "Pm-3m", "property": "Seebeck coefficient against doping and temperature", "of": {"carriers": "electrons"}, "method": {"name": "Boltzmann equation at a constant relaxation time, on r²SCAN's bands with spin–orbit coupling", "program": "The DFT code and BoltzTraP2 26.3.1", "known_error": "In our only tests with gaps over 1 eV in r²SCAN, on three oxides and TiCoSb, whose gaps reach 2.2 eV, it fell short of all 14 measured coefficients, typically by a third."}, "notes": ["BoltzTraP2 interpolated the bands from 84 k-points that symmetry leaves distinct, and misses further points near the edges by about 2 meV.", "Each mass is that of one parabolic band with as many electrons and the same conductivity or Seebeck coefficient.", "While one sign of carrier conducts, the coefficient depends on how the relaxation time changes with energy, and not on its length. The second set of values has scattering in proportion to the density of states, which in doped crystals missed measurements by more, nearly always falling short, and sometimes had the wrong sign.", "Doping only moves the Fermi level in the static crystal's bands, which is crude at 10²¹ per cm³. Phonon drag and polarons are left out, and whether the crystal can be so doped or so heated isn't calculated.", "The remaining notes are on the crystal's structure and ground state.", "The gap of a halide in r²SCAN is typically 25 to 35% too narrow, by our tests."], "caution": "Some of these results are doubtful; see the notes after them.", "structure": {"cell": {"a": 4.03}, "sites": [["Sc", "1a", 0, 0, 0], ["F", "3d", 0.5, 0, 0]], "relaxed_in": "r²SCAN", "starting_structure": "a calculated one from the Materials Project"}, "values": {"net_doping_per_cm3": [1e+18, 1e+19, 1e+20, 1e+21], "seebeck_coefficient_microvolt_per_K": {"300 K": [-747, -549, -352, -162], "600 K": [-816, -617, -419, -222], "900 K": [-852, -653, -455, -257]}, "seebeck_coefficient_with_scattering_by_density_of_states_microvolt_per_K": {"300 K": [-698, -500, -308, -143], "600 K": [-794, -596, -398, -207], "900 K": [-834, -636, -438, -242]}, "conductivity_over_relaxation_time_1e18_per_ohm_m_s": {"300 K": [0.015, 0.15, 1.5, 15], "600 K": [0.015, 0.15, 1.5, 15], "900 K": [0.014, 0.14, 1.4, 14]}, "fermi_level_above_the_conduction_band_bottom_eV": {"300 K": [-0.15, -0.1, -0.03, 0.04], "600 K": [-0.37, -0.25, -0.13, 0.01], "900 K": [-0.59, -0.42, -0.23, -0.04]}, "conductivity_mass_in_electron_masses": {"300 K": [1.8, 1.8, 1.8, 1.8], "600 K": [1.9, 1.9, 1.9, 1.9], "900 K": [2.0, 2.0, 2.0, 2.0]}, "seebeck_mass_in_electron_masses": {"300 K": [7.2, 7.2, 7.1, 6.8], "600 K": [6.1, 6.1, 6.0, 5.8], "900 K": [5.3, 5.3, 5.3, 5.2]}, "highest_power_factor_over_relaxation_time_1e10_W_per_m_K2_s": {"300 K": 40, "600 K": 73, "900 K": 94}, "doping_at_that_power_factor_per_cm3": {"300 K": 1e+21, "600 K": 1e+21, "900 K": 1e+21}, "seebeck_coefficient_at_that_power_factor_microvolt_per_K": {"300 K": -162, "600 K": -222, "900 K": -257}, "gap_of_these_bands_eV": 6.95}, "ground_state": {"method": "r²SCAN", "program": "dft", "energy_above_hull_meV_per_atom": 0, "magnetic_order": "none"}, "notes_on_the_results": {"notes": ["The bands have a gap of 6.95 eV, against a gap of 6.98 eV without spin–orbit coupling.", "Within 0.3 eV of their bottom, the conduction bands have minima at Γ (one valley, shared by 2 bands) and at Γ (one valley, 0.02 eV higher).", "The highest power factor is sought among the dopings of 10¹⁷ to 10²¹ per cm³ that give the coefficient the carriers' own sign, and leave the Fermi level within 0.5 eV of the gap. At 300, 600 and 900 K it is still rising at one of those limits.", "The remaining notes are on the crystal's structure and ground state.", "The crystal's relaxation began in space group R32 with 4 atoms in the primitive cell, and ended within 0.03 Å of the higher symmetry of space group Pm-3m."]}, "run_times": {"this_property": ["r²SCAN+SOC single point with band energies, 2 runs (4 atoms, 128 k-points): 7 s (bands at 35 k-points) and 10 s (bands at 89 k-points) on 4 vCPUs (AMD EPYC).", "BoltzTraP2, band interpolation and Boltzmann transport (4 atoms, 9 bands, 84 irreducible k-points): 8 s on 4 vCPUs (AMD EPYC).", "BoltzTraP2, band interpolation and search for valleys (4 atoms, 9 bands, 84 irreducible k-points): 3 s on 4 vCPUs (AMD EPYC).", "Together these used 1.9 vCPU-minutes."]}}